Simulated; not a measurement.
{"formula": "BaAgAuZn2", "space_group": "Imm2", "property": "Bader charges", "method": {"name": "r²SCAN, with Bader's analysis of the density", "program": "our DFT code", "known_error": "In our tests on over 100 crystals, our DFT code's and VASP's mean charges of an element differed by 0.01 e in the median, and by about 0.3 e at most, in perchlorates, where our DFT code's match a calculation with all the electrons."}, "notes": ["Sites are numbered by element in the order of the structure's list, and are given only where an element's atoms differ by 0.05 e or more.", "A Bader charge is not an oxidation state: in a salt it's usually smaller, and in an alloy it also counts how the atoms share the space.", "Our own script averages the atoms' charges, and gives any maximum of the density on a bond between two like atoms of a non-metal or metalloid to those atoms.", "Electrons between the atoms, as in an electride, count as an atom's unless the density has a maximum there.", "The values leave out spin–orbit coupling."], "structure": {"cell": {"a": 4.479, "b": 4.623, "c": 11.095}, "sites": [["Ba", "2a", 0, 0, 0], ["Ag", "2b", 0, 0.5, 0.2477], ["Au", "2a", 0, 0, 0.3913], ["Zn", "2a", 0, 0, 0.6283], ["Zn", "2b", 0, 0.5, 0.7499]], "relaxed_in": "r²SCAN", "starting_structure": "a calculated one from the Alexandria database"}, "values": {"mean_charges_e": {"Ba": 1.3, "Ag": -0.32, "Au": -0.94, "Zn": -0.02}, "charges_of_unlike_sites_e": {"Zn1": -0.06, "Zn2": 0.02}, "mean_basin_volumes_Å3": {"Ba": 26.3, "Ag": 22.8, "Au": 28.1, "Zn": 18.9}}, "ground_state": {"method": "r²SCAN", "program": "our DFT code", "energy_above_hull_meV_per_atom": 64, "magnetic_order": "none"}, "run_times": {"this_property": ["Our DFT code, r²SCAN single point with Bader charges (5 atoms, 864 k-points): 51 s on 4 vCPUs (AMD EPYC)."]}}